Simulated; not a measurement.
{"formula": "LaFeAl3", "space_group": "Pm-3m", "property": "magnetic ground state among collinear orders", "method": {"name": "r²SCAN", "program": "dft", "known_error": "On metals of V to Ni other than oxides and halides in our tests, it told rightly whether a magnet has a net moment or is an antiferromagnet in 82 of 96, made strong magnets' net moments 14% too large on average, and gave moments to 13 of 22 that have no magnetic order. Its competing phases and elements may have used any of our builds. Put on one zero, their energies agreed within 0.13 meV per atom in nine of ten, but about one magnetic run in fifty ended in another state."}, "notes": ["The moments are spins alone, and a site's is that within a sphere whose radius is about 0.4 of its atom's shortest bond.", "r²SCAN puts the magnetic metals Cr, Fe and Co too low in energy beside many of their compounds, so one that has been made can seem unstable, most of all where that element is among its competing phases.", "Plain r²SCAN's moments in the antiferromagnetic metals that we tested were about right where the measured ones are large, but 1 to 2 μB too high where those are about 2 μB or less. Plain r²SCAN also gives moments, small or large, to many metals that have no magnetic order."], "values": {"magnetic_order": "antiferromagnetic", "kind_of_order_is_decided_in_this_method": true, "net_moment_μB_per_formula_unit": 0.0, "site_moments_μB": {"Fe": [1.08, -1.08]}}, "structure": {"cell": {"a": 4.584}, "sites": [["La", "1a", 0, 0, 0], ["Fe", "1b", 0.5, 0.5, 0.5], ["Al", "3c", 0, 0.5, 0.5]], "relaxed_in": "r²SCAN", "starting_structure": "a calculated one from the Alexandria database"}, "ground_state": {"method": "r²SCAN", "program": "dft", "energy_above_hull_meV_per_atom": 89}, "notes_on_the_results": {"notes": ["Spins are opposed in 1/3 of the Fe–Fe pairs at 4.58 Å and in 2/3 at 6.48 Å. The spins form alternating (100) layers, 4.6 Å apart.", "This is the lowest state found from seven collinear starts. With the two compared states relaxed and with the full k-points, this state lies 38 meV per Fe below the state without moments."]}}